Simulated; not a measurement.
{"formula": "AgSn3Te4", "space_group": "P2/c", "property": "Mössbauer parameters", "of": {"nucleus": "119Sn"}, "method": {"name": "r²SCAN+rVV10", "program": "dft", "known_error": "In our tests its isomer shifts missed 27 measured ones by 0.12 mm/s on average, and its splittings were typically a quarter off, and too large for tin(II)."}, "notes": ["The parameters are for atoms at rest. Velocities are for the γ ray of 23.87 keV. The splitting has the sign of eQVzz, for the excited level's tabulated quadrupole moment Q of −132 mb (Stone, IAEA, INDC(NDS)-0833, 2021). A site's number counts its element's sites in the structure's order.", "The isomer shift is against CaSnO₃ or SnO₂, from the density at the nucleus by a straight line that is fitted to the measured shifts of 27 sites. How well it ranks similar crystals hasn't been tested.", "Spin–orbit coupling is left out, which can move the gradients at and beside Sn and Te. In our tests it moved some heavy elements' by next to nothing, and Bi's in Bi₂Se₃ by over half.", "Where the asymmetry is near 1, the signs and Vzz's axis say little."], "caution": "Some of these results are doubtful; see the notes after them.", "values": {"sites": {"Sn1": {"isomer_shift_mm_per_s": 3.21, "quadrupole_splitting_mm_per_s": -0.05}, "Sn2": {"isomer_shift_mm_per_s": 3.2, "quadrupole_splitting_mm_per_s": 0.02, "Vzz_1e21_V_per_m2": -0.23, "asymmetry": 0.3, "Vzz_axis": "at 13° to its shortest bond (to Te)"}, "Sn3": {"isomer_shift_mm_per_s": 3.19, "quadrupole_splitting_mm_per_s": 0.08, "Vzz_1e21_V_per_m2": -0.81, "asymmetry": 0.92, "Vzz_axis": "at 44° to its shortest bond (to Te)"}}, "mean_isomer_shift_mm_per_s": 3.2}, "structure": {"cell": {"a": 7.548, "b": 8.741, "c": 7.572, "beta": 109.79}, "sites": [["Ag", "2e", 0, 0.1244, 0.25], ["Sn", "2e", 0, 0.6276, 0.25], ["Sn", "2f", 0.5, 0.3717, 0.25], ["Sn", "2f", 0.5, 0.8778, 0.25], ["Te", "4g", 0.2407, 0.1204, 0.9997], ["Te", "4g", 0.2441, 0.3686, 0.4947]], "relaxed_in": "r²SCAN+rVV10", "starting_structure": "a calculated one from the Alexandria database"}, "ground_state": {"method": "r²SCAN+rVV10", "program": "dft", "energy_above_hull_meV_per_atom": 18, "magnetic_order": "none"}, "notes_on_the_results": {"notes": ["At Sn1, a coarser mesh of k-points changes the quadrupole splitting by 0.02 mm/s.", "So its gradient, in 10²¹ V/m², isn't given as a value: Vzz = +0.66 towards a neighbouring Te and η = 0.22.", "At Sn3, a coarser mesh of k-points changes the quadrupole splitting by 0.01 mm/s.", "By Löwdin's projections, Sn1's valence shell holds 1.80 s and 2.06 p electrons, of which the p orbital along the axis of Vzz holds 0.68 electrons, and the two across it 0.69 each on average; Sn2's valence shell holds 1.82 s and 2.03 p electrons, of which the p orbital along the axis of Vzz holds 0.68 electrons, and the two across it 0.68 each on average; Sn3's valence shell holds 1.80 s and 2.05 p electrons, of which the p orbital along the axis of Vzz holds 0.69 electrons, and the two across it 0.68 each on average. These counts move charge from anions to cations, so they compare only between sites with like neighbours, and to about 0.03 electron. In our tests an imbalance of under 0.2 electron followed the gradient poorly. In a few test crystals an s electron was worth about +3.6 mm/s of shift, and a p electron −0.4."]}, "run_times": {"this_property": ["r²SCAN+rVV10 single point with electric field gradients, 2 runs (16 atoms): 37 s (192 k-points) and 74 s (432 k-points) on 16 vCPUs (Intel Xeon).", "r²SCAN+rVV10 single point (16 atoms, 192 k-points): 20 s on 16 vCPUs (AMD EPYC).", "Together these used 35 vCPU-minutes."]}}